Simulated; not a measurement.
{"formula": "MnFe8", "space_group": "I4/mmm", "property": "optical response and colour of a metal", "method": {"name": "r²SCAN", "program": "dft", "known_error": "In our tests on 21 metals, its reflectance near 633 nm missed the measured one by 4 percentage points in the median, but by 19 to 28 in copper, TiN and AuAl₂, and in an earlier test by 38 in VN."}, "notes": ["The spectrum is that of independent particles, without local fields or spin–orbit coupling. The free electrons' damping isn't calculated, but taken as 0.1 eV. The transitions between bands are smeared by 0.1 eV, and their lifetimes, which would smooth peaks and dips, are left out.", "A reflectance is a flat surface's at normal incidence, and the colour is that of its mirror reflection in daylight. They and ε are means over polarisations. The film is free-standing and has that mean ε, and the sunlight is AM1.5G. The sphere is far smaller than the wavelength, and a value for a range is a mean over photon energy. The dip is the lowest clear local minimum from 390 to 750 nm, and its place is only rough.", "These are the figures of the magnetic order that is given, and can change much with that order. The plasma energy and colour can be far off if the moments are false.", "The lowest plasmon is taken as the first energy at which ε₁ rises through zero with an ε₂ under 2, or under 5 if that zero is sharp. The strongest peak of energy loss can lie far higher. Over 8 eV ε₁ often grazes zero, so the plasmon can be many eV wide, and another zero could have counted. Its energy hasn't been tested against measurement.", "The remaining notes are on the crystal's structure and ground state.", "r²SCAN puts the magnetic metals Cr, Fe and Co too low in energy beside many of their compounds, so one that has been made can seem unstable, most of all where that element is among its competing phases.", "r²SCAN can give a metal moments that are too large, or that the real one lacks, and can choose the wrong order."], "caution": "The crystal's structure or ground state is in some doubt; see the notes after the results.", "values": {"unscreened_plasma_energy_of_free_electrons_eV": 4.25, "least_unscreened_plasma_energy_over_polarisations_eV": 4.03, "polarisation_of_plasmon_and_onset": "along c", "lowest_plasmon_eV": 15.45, "interband_onset_eV": null, "reflectance_percent": {"450 nm": 54, "550 nm": 59, "633 nm": 60, "650 nm": 60}, "permittivity_at_633_nm": {"ε1": -2.9, "ε2": 27}, "dip_in_reflectance": {"wavelength_nm": 410, "reflectance_percent": 52}, "interband_ε2": {"0.5 eV": 67, "0.75 eV": 57, "1 eV": 44, "1.25 eV": 33, "1.5 eV": 30, "2 eV": 26, "3 eV": 17, "5 eV": 6.1}, "plasmonic_quality_−ε1/ε2_at_633_nm": 0.11, "colour_CIELAB": {"L*": 81, "a*": -1, "b*": 5, "C*": 5}, "sunlight_absorbed_by_an_opaque_piece_percent": 38, "daylight_through_a_10_nm_film_percent": 19, "width_of_hyperbolic_range_eV": 0.0, "absorption_of_a_small_sphere_in_water_um2_per_um3": {"400 to 700 nm": 13, "700 to 1350 nm": 4.4}, "mean_interband_ε2_from_800_to_2500_nm": 45}, "structure": {"cell": {"a": 8.434, "c": 3.007}, "sites": [["Mn", "2a", 0, 0, 0], ["Fe", "8h", 0.3297, 0.3297, 0], ["Fe", "8i", 0.3335, 0, 0]], "relaxed_in": "r²SCAN", "starting_structure": "a calculated one from the Alexandria database"}, "ground_state": {"method": "r²SCAN", "program": "dft", "energy_above_hull_meV_per_atom": 47, "magnetic_order": "ferrimagnetic"}, "notes_on_the_results": {"notes": ["The free electrons' plasma energy is 4.25 eV (4.0 across c and 4.7 along c). The plasmon is given for light polarised along c, where the crystal conducts best. That polarisation's ε₁ first rises through zero at 1.21 eV, but with an ε₂ of 39 that is too damped to count as a plasmon. The lowest zero that is sharp, or has little loss, is the plasmon at 15.45 eV.", "For light polarised along c, the ε₂ of the transitions between bands is already over 1 at 0.3 eV, the lowest energy that is looked at, so no onset is given. A clear window, in which it stays under 1 just above the plasmon, is looked for only where the plasmon lies under 5 eV.", "The absorption of a small sphere of it in water has no strong, clear peak between 0.5 and 5 eV, but rises to 83 μm² per μm³ by 5 eV. The sphere's plasmon needs ε₁ near −3.5 and a small ε₂.", "From 1.21 eV to 1.41 eV, ε₁ is negative for one polarisation and positive for another, and that is the widest of several such stretches. But to count as hyperbolic it has to be larger in size than ε₂ in both, and no such range is 0.05 eV wide. Within that stretch it comes nearest at 1.32 eV, where ε is −6.7 + 31i across c and 1.8 + 38i along c.", "The remaining notes are on the crystal's structure and ground state.", "The crystal's relaxation moved far from the starting structure."]}, "run_times": {"this_property": ["r²SCAN single point with independent-particle optics (9 atoms, 1,029 k-points, 80 empty bands, spin-polarised): 10 min on 16 vCPUs (AMD EPYC)."]}}